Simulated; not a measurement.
{"formula": "C14H13NO3S", "space_group": "P-1", "property": "spin–orbit splittings at the band edges", "method": {"name": "r²SCAN with spin–orbit coupling", "program": "dft", "known_error": "In our tests on 11 semiconductors with no atom heavier than tellurium, r²SCAN's split-off energies were typically 5% under the measured ones (in Carrier and Wei, arXiv:cond-mat/0403409), while its gaps are usually too narrow, and its spin splittings have had only one test against measurement (Sakano et al., arXiv:1205.3005)."}, "notes": ["The bands, and so the gap, were made self-consistent with spin–orbit coupling, with no atom moved.", "The crystal has an inversion, which with time reversal keeps every level twofold, so no band's spins are split.", "Coordinates of k are in the reciprocal axes of the conventional cell.", "The remaining notes are on the crystal's structure and ground state.", "In a crystal of molecules, the gap in r²SCAN+rVV10 was typically 35 to 45% narrower than by G₀W₀ in our tests."], "structure": {"cell": {"a": 7.843, "b": 8.469, "c": 9.973, "alpha": 88.23, "beta": 66.68, "gamma": 84.33}, "sites": [["C", "2i", 0.0448, 0.0526, 0.3279], ["C", "2i", 0.0707, 0.2062, 0.3558], ["C", "2i", 0.0791, 0.6793, 0.5816], ["C", "2i", 0.1362, 0.9865, 0.6361], ["C", "2i", 0.12, 0.8101, 0.9983], ["C", "2i", 0.1756, 0.6711, 0.074], ["C", "2i", 0.2586, 0.72, 0.5457], ["C", "2i", 0.2423, 0.5181, 0.9951], ["C", "2i", 0.2396, 0.5034, 0.8565], ["C", "2i", 0.2868, 0.8734, 0.5737], ["C", "2i", 0.312, 0.3846, 0.0539], ["C", "2i", 0.3009, 0.3632, 0.7773], ["C", "2i", 0.3696, 0.2333, 0.8362], ["C", "2i", 0.3755, 0.2433, 0.9728], ["H", "2i", 0.0095, 0.7847, 0.9637], ["H", "2i", 0.0571, 0.559, 0.563], ["H", "2i", 0.0713, 0.9112, 0.0728], ["H", "2i", 0.1573, 0.1066, 0.6566], ["H", "2i", 0.1624, 0.9641, 0.2814], ["H", "2i", 0.1883, 0.6047, 0.81], ["H", "2i", 0.2394, 0.8392, 0.9004], ["H", "2i", 0.296, 0.3555, 0.6706], ["H", "2i", 0.2675, 0.5138, 0.2336], ["H", "2i", 0.3758, 0.6315, 0.498], ["H", "2i", 0.4275, 0.9024, 0.5485], ["H", "2i", 0.4214, 0.1228, 0.7755], ["H", "2i", 0.4324, 0.1426, 0.0163], ["O", "2i", 0.1677, 0.6888, 0.199], ["O", "2i", 0.3023, 0.3421, 0.435], ["O", "2i", 0.4291, 0.1277, 0.247], ["N", "2i", 0.3227, 0.4021, 0.1892], ["S", "2i", 0.2971, 0.2622, 0.3115]], "relaxed_in": "r²SCAN+rVV10", "starting_structure": "a measured one from the Crystallography Open Database"}, "values": {"r²SCAN_gap_without_the_coupling_eV": 2.9, "r²SCAN_gap_with_the_coupling_eV": 2.9, "valence_top_at": "zone-boundary point k = (0.5, 0.5, 0)", "conduction_bottom_at": "Γ", "valence_spin_splitting_meV": 0, "valence_spin_splitting_coefficient_α_eV_Å": 0, "conduction_spin_splitting_meV": 0, "conduction_spin_splitting_coefficient_α_eV_Å": 0}, "ground_state": {"method": "r²SCAN+rVV10", "program": "dft", "energy_above_hull_meV_per_atom": 215, "magnetic_order": "none"}, "notes_on_the_results": {"notes": ["Without the coupling, neither edge is a threefold level that lies clear of the other bands, so no split-off energy is given.", "The remaining notes are on the crystal's structure and ground state.", "Its volume ends 6% smaller than in the measured structure from which it began. The calculation leaves out thermal and zero-point expansion."]}, "run_times": {"this_property": ["r²SCAN single point, 2 runs (64 atoms): 11 s (3×3×3 k-mesh) and 30 s (72 k-points) on 16 vCPUs (Intel Xeon).", "r²SCAN single point with band energies, 2 runs (64 atoms, 3×3×3 k-mesh): 34 s (bands at 53 k-points) and 46 s (bands at 94 k-points) on 16 vCPUs (Intel Xeon).", "r²SCAN+SOC single point with band energies (64 atoms, 3×3×3 k-mesh, with a search for the band edges over many further k-points): 37 s on 16 vCPUs (Intel Xeon).", "Together these used 42 vCPU-minutes."]}}